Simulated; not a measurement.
{"formula": "Lu2OsAg", "space_group": "Fm-3m", "property": "relaxed structure and formation energy", "method": {"name": "r²SCAN", "program": "dft", "known_error": "On alloys and other crystals with few anions or none in our tests, it missed measured formation enthalpies by 0.05 eV per atom and volumes by 1.5% on average. Its competing phases and elements may have used any of our builds. Put on one zero, their energies agreed within 0.13 meV per atom in nine of ten, but about one magnetic run in fifty ended in another state."}, "notes": ["A learned potential took the relaxation's first steps, and DFT finished it. No distortion of lower symmetry was looked for, except any that an order of spins or orbitals brings, so the crystal may be unstable against one.", "The values with spin–orbit coupling rest on a further run, with no atom moved. All the others leave it out.", "The hull is built from a list of measured and predicted phases of these elements, in the same method. Most of those were relaxed by a learned potential and then loosely by DFT, which in a few left the potential's cell as it was.", "In our tests the cohesive energies of 22 transition metals missed by 0.4 eV per atom on average, and a compound carries its elements' errors in proportion.", "The states at the Fermi level are averaged over about 0.1 eV.", "The formation energy is relative to hcp Lu (ferromagnetic in r²SCAN, unlike the real metal; the moments lower that metal by about 25 meV per Lu atom), hcp Os and fcc Ag.", "The relaxed crystal is itself among the listed phases, one from the Materials Project."], "values": {"formation_energy_eV_per_atom": -0.351, "energy_above_hull_meV_per_atom": 54, "cohesive_energy_eV_per_atom": 5.26, "band_gap_eV": 0.0, "states_at_fermi_level_per_eV_per_atom": 0.52, "unenhanced_sommerfeld_coefficient_mJ_per_K2_per_mol_of_atoms": 1.23, "density_g_per_cm3": 13.61, "volume_Å3_per_atom": 19.77, "magnetic_order": "none", "formation_energy_with_spin_orbit_eV_per_atom": -0.348, "band_gap_with_spin_orbit_eV": 0.0, "states_at_fermi_level_with_spin_orbit_per_eV_per_atom": 0.56, "dimensions_of_bonding": 3, "is_polar": false, "nearest_neighbours_Å": {"Lu–Ag": 2.95, "Lu–Os": 2.95}, "neighbours": {"Lu": "4 Ag at 2.95 Å, 4 Os at 2.95 Å and 6 Lu at 3.41 Å", "Os": "8 Lu at 2.95 Å and 6 Ag at 3.41 Å", "Ag": "8 Lu at 2.95 Å and 6 Os at 3.41 Å"}, "lowest_mixture_of_other_formulas": [{"formula": "LuAg", "space_group": "Pm-3m", "share_of_atoms": 0.5, "formation_energy_eV_per_atom": -0.31, "structure_is_by_analogy": true}, {"formula": "Lu2Os", "space_group": "I4/mmm", "share_of_atoms": 0.25, "formation_energy_eV_per_atom": -0.347, "structure_is_from": "Alexandria"}, {"formula": "LuOs2", "space_group": "P6_3/mmc", "share_of_atoms": 0.25, "formation_energy_eV_per_atom": -0.407, "structure_is_from": "the Materials Project"}], "energy_above_that_mixture_meV_per_atom": -8}, "structure": {"cell": {"a": 6.813}, "sites": [["Lu", "8c", 0.25, 0.25, 0.25], ["Os", "4a", 0, 0, 0], ["Ag", "4b", 0.5, 0.5, 0.5]], "relaxed_in": "r²SCAN", "before_relaxation": {"source": "a calculated one from the Materials Project", "space_group": "Fm-3m", "cell": {"a": 6.802}, "sites": [["Lu", "8c", 0.25, 0.25, 0.25], ["Os", "4a", 0, 0, 0], ["Ag", "4b", 0.5, 0.5, 0.5]]}}, "notes_on_the_results": {"notes": ["The crystal lies 54 meV per atom above another structure of this formula, one from Alexandria in space group P4/mmm. That structure has a formation energy of −0.405 eV per atom and 20.3 Å³ per atom, and is listed with 4 atoms in its primitive cell. On its own mesh of k-points, that structure's gap is zero in r²SCAN.", "No lower state came from starting with parallel or opposed spins."]}, "run_times": {"relaxation_and_ground_state": ["The learned potential PET-MAD, first guess at the structure, which DFT may not use (4 atoms): 9 s on 4 vCPUs (AMD EPYC).", "r²SCAN single point, 8 runs: from 5 s (4 atoms, 432 k-points, light settings) to 39 s (8 atoms, 256 k-points, spin-polarised, light settings) on 4 vCPUs (Intel Xeon), summing to 2.2 min.", "r²SCAN relaxation, 2 runs (4 atoms): 10 s (8×8×8 k-mesh, 4 steps) and 38 s (14×14×14 k-mesh, 3 steps) on 4 vCPUs (Intel Xeon).", "r²SCAN single point with band energies (4 atoms, 8×8×8 k-mesh, bands at 108 k-points): 9 s on 4 vCPUs (Intel Xeon).", "r²SCAN single point with density of states (4 atoms, 12×12×12 k-mesh): 15 s on 4 vCPUs (Intel Xeon).", "r²SCAN+SOC single point with density of states (4 atoms, 12×12×12 k-mesh): 11 s on 16 vCPUs (Intel Xeon).", "Together these used 17 vCPU-minutes."]}}